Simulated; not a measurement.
{"formula": "VWMo2", "space_group": "Fm-3m", "property": "electron–phonon coupling and superconductivity", "method": {"name": "Harmonic phonons and their coupling to the electrons by linear response in r²SCAN, without spin–orbit coupling, and then the isotropic Eliashberg equations, with an assumed μ* of 0.13, the conventional value (arXiv:cond-mat/9604124), which we take at the phonons' root mean square energy", "program": "dft", "known_error": "In our tests on 39 superconductors it gave 0.3 to 5.5 times the measured transition temperature, and typically 1.3 times, on 20 its λ was typically 1.5 times the value inferred from experiment, and a few metals that hardly superconduct, or don't, got transitions of up to 12 K."}, "notes": ["The mesh of phonons stands for a supercell 13 Å wide. The electrons' smearing of 0.4 eV, with which the phonons were calculated, can hide a weak charge-density wave. For the sums over the Fermi surface, the phonons and their coupling were interpolated onto a much denser mesh.", "Spin–orbit coupling is left out, which may matter with W.", "A transition temperature of zero means that none was found down to 0.1 K."], "caution": "Some of these results are doubtful; see the notes after them.", "structure": {"cell": {"a": 6.227}, "sites": [["V", "4a", 0, 0, 0], ["W", "4b", 0.5, 0.5, 0.5], ["Mo", "8c", 0.25, 0.25, 0.25]], "relaxed_in": "r²SCAN", "starting_structure": "a calculated one from the Open Quantum Materials Database"}, "values": {"electron_phonon_coupling_lambda": 0.23, "lambda_by_the_element_that_moves": {"V": 0.06, "W": 0.06, "Mo": 0.11}, "three_lowest_branches_share_of_lambda_percent": 26, "most_strongly_coupled_share_of_the_zone_that_gives_half_of_lambda_percent": 37, "superconducting_temperature_K": 0.0, "superconducting_temperature_at_other_mu_star_K": {"0.10": 0, "0.16": 0}, "superconducting_temperature_anisotropic_K": 0.0, "sommerfeld_coefficient_with_phonon_enhancement_mJ_per_K2_per_mol_of_formula_units": 5.2, "states_of_both_spins_at_fermi_level_per_eV_per_atom": 0.45, "plasma_energy_eV": 7.5, "root_mean_square_fermi_speed_1e6_m_per_s": 0.85, "coupling_weighted_logarithmic_mean_phonon_energy_meV": 24, "coupling_weighted_root_mean_square_phonon_energy_meV": 26, "lambda_times_mean_square_phonon_energy_meV2": 160, "phonon_energy_below_which_half_of_lambda_lies_meV": 26, "highest_phonon_energy_meV": 36}, "ground_state": {"method": "r²SCAN", "program": "dft", "energy_above_hull_meV_per_atom": 0, "magnetic_order": "none"}, "notes_on_the_results": {"notes": ["With an eighth of the points on the mesh for the Fermi surface, λ comes out within 1%. The full mesh's density of states is within 3% of the converged one. The phonons' own mesh wasn't refined. The phonons were calculated directly at none of the wavevectors that would double the primitive cell, so an instability there could be missed."]}, "run_times": {"this_property": ["r²SCAN single point (4 atoms, 5×5×5 k-mesh): 4 s on 4 vCPUs (Intel Xeon).", "r²SCAN relaxation, 2 runs (4 atoms): 6 s (9×9×9 k-mesh, 3 steps) and 10 s (15×15×15 k-mesh, 2 steps) on 4 vCPUs (Intel Xeon).", "r²SCAN DFPT electron–phonon coupling with its ground state, Boltzmann resistivity and Eliashberg equations (4 atoms, 9×9×9 k-mesh, 3×3×3 q-mesh, 22×22×22 fine k- and q-mesh): 13 min on 16 vCPUs (Intel Xeon).", "Together these used 3.4 vCPU-hours."]}}